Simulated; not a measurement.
{"formula": "InAlP2", "space_group": "I-42d", "property": "relaxed structure and ground state", "method": {"name": "optB86b-vdW", "program": "VASP 6.6.1", "in_general": "The crystal is relaxed with density functional theory in VASP, a plane-wave PAW code, using optB86b-vdW, a nonlocal van der Waals functional, with spin. DFT starts from a learned potential's guess (PET-MAD or PET-OMat) where that lies near the starting structure, and from the starting structure too where the guess goes far. A few collinear magnetic orders are tried wherever a moment survives, and the relaxation keeps the starting symmetry unless such an order lowers it. All this is at 0 K, for perfectly ordered crystals, without zero-point energy, spin–orbit coupling or a Hubbard U. VASP gives the energies, forces and stresses, and our own optimiser moves the atoms and the cell, with the stress corrected for the finite cutoff.", "caveats": ["The real crystal is zinc blende with In and Al at random. This is an ordered model of it, of the chalcopyrite type."]}, "structure": {"cell": {"a": 5.699, "c": 11.347}, "sites": [["In", "4a", 0, 0, 0], ["Al", "4b", 0, 0, 0.5], ["P", "8d", 0.2777, 0.25, 0.125]], "relaxed_in": "optB86b-vdW", "starting_structure": "a calculated one from the Alexandria database", "before_relaxation": {"space_group": "I-42d", "cell": {"a": 5.725, "c": 11.394}, "sites": [["In", "4a", 0, 0, 0], ["Al", "4b", 0, 0, 0.5], ["P", "8d", 0.2781, 0.25, 0.125]]}}, "values": {"volume_Å3_per_atom": 23.04, "density_g_per_cm3": 3.67, "formation_energy_eV_per_atom": -0.435, "band_gap_eV": 1.71, "least_direct_gap_eV": 1.71, "magnetic_order": "none"}, "notes_on_the_results": {"notes": ["Relaxed InAlP₂: space group I-42d, 8 atoms in the primitive cell, 23.04 Å³ per atom, 3.67 g/cm³", "Neighbours: In has 4 P at 2.56 Å [InP₄ tetrahedron]. Al has 4 P at 2.38 Å [AlP₄ tetrahedron]. P has 2 Al at 2.38 Å and 2 In at 2.56 Å.", "Formation energy: −0.435 eV per atom, from tetragonal In (space group I4/mmm), fcc Al (space group Fm-3m) and black P (space group Cmce; measured enthalpies usually start from red P or else from white P, which lies higher).", "Magnetism: no moments survive from a start with parallel spins.", "Band gap (optB86b-vdW): 1.71 eV, direct, at Γ."]}, "run_times": {"this_calculation": ["The learned potential PET-MAD, first guess at the structure, which DFT may not use (8 atoms): 18 s on 4 vCPUs (Intel Xeon).", "VASP, optB86b-vdW single point, 2 runs (8 atoms): 26 s (32 k-points, spin-polarised, light settings) and 55 s (147 k-points) on 16 vCPUs.", "The learned potential PET-OMat, finite-difference Hessian to precondition DFT's relaxation (8 atoms): 8 s on 4 vCPUs (AMD EPYC).", "VASP, optB86b-vdW relaxation (8 atoms, 32 k-points, 3 steps): 51 s on 16 vCPUs (Intel Xeon).", "VASP, optB86b-vdW single point with band energies (8 atoms, 75 k-points, bands at 54 k-points): 67 s on 16 vCPUs (AMD EPYC).", "Together these used 55 vCPU-minutes."]}}